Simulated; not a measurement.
{"formula": "SrGe(PO4)2", "space_group": "C2/m", "property": "surface energy and band edges", "of": {"face": "(1 0 0)", "termination": "O, with O at 0.60 Å and P at 1.07 Å beneath it as cut"}, "method": {"name": "r²SCAN on a slab, with HSE06 for the band edges that are marked so", "program": "dft", "known_error": "In our tests on ten faces, ionisation energies were on average 0.4 eV off in HSE06 and 0.8 in r²SCAN, and up to 1.1 and 1.7 too low (MgO), and seven faces' affinities 0.3 and 0.4 eV off on average, and up to 0.9 and 1.2; the surface energy is untested."}, "notes": ["The band edges are the crystal's own, and leave out the face's states in the gap.", "The cut isn't flat, but goes round some atoms.", "The cut breaks 5.3 Ge–O (1.83 Å) and 5.3 Sr–O (2.59 Å) bonds per nm², for the two new faces together.", "The slab is bare and stoichiometric. A learned potential (PET-OMat) chose its cut and starting positions, from which r²SCAN relaxed it, with its middle held. A reconstruction may have been missed.", "The remaining notes are on the crystal's structure and ground state.", "A measured crystal that otherwise matches it is reported with a distortion to a lower symmetry, which the calculated one lacks.", "The gap in r²SCAN is typically 20 to 30% too narrow, by our tests."], "caution": "Some of these results are doubtful; see the notes after them.", "values": {"surface_energy_J_per_m2": 1.03, "ionisation_energy_eV": 9.54, "electron_affinity_eV": 4.28, "ionisation_energy_hse06_eV": 10.42, "electron_affinity_hse06_eV": 3.96, "gap_at_face_eV": 3.19, "filled_surface_states_above_valence_top_eV": 1.34, "empty_surface_states_below_conduction_bottom_eV": 0.74, "tensile_surface_stress_averaged_over_directions_N_per_m": 1.3, "outer_atoms_move_out_from_slab_middle_A": {"O": 0.19}}, "structure": {"cell": {"a": 7.851, "b": 5.091, "c": 7.35, "beta": 94.3}, "sites": [["Sr", "2a", 0, 0, 0], ["Ge", "2c", 0, 0, 0.5], ["P", "4i", 0.368, 0, 0.7067], ["O", "4i", 0.2318, 0, 0.5476], ["O", "4i", 0.3088, 0, 0.8971], ["O", "8j", 0.0183, 0.252, 0.3131]], "relaxed_in": "r²SCAN", "starting_structure": "a calculated one from the Materials Project", "slab": {"atoms": 60, "thickness_A": 19.6, "surface_cell": {"a": 5.09, "b": 7.35, "gamma": 90.0}}}, "ground_state": {"method": "r²SCAN", "program": "dft", "energy_above_hull_meV_per_atom": 0, "magnetic_order": "none"}, "notes_on_the_results": {"notes": ["The face's states suggest that broken Ge–O bonds are left dangling, and a face that rebonds can have a far lower energy and other band edges."]}, "run_times": {"this_property": ["The learned potential PET-OMat, first guess at the structure, which DFT may not use (12 atoms): 11 s on 4 vCPUs (AMD EPYC).", "The learned potential PET-OMat, screening and relaxations of candidate slabs, 3 runs (at most 128 atoms): from 1.7 min (1 face) to 13 min (13 faces) on 16 vCPUs (AMD EPYC), summing to 17 min.", "r²SCAN relaxation in a fixed cell, 6 runs (cell with vacuum): from 21 s (60 atoms, 12 k-points, 5 steps) to 44 s (72 atoms, 8 k-points, 7 steps) on 16 vCPUs (AMD EPYC), summing to 3.1 min.", "r²SCAN single point, 6 runs (cell with vacuum): from 14 s (48 atoms, 6 k-points) to 23 s (72 atoms, 10 k-points) on 16 vCPUs (AMD EPYC), summing to 1.9 min.", "r²SCAN single point, 6 runs: from 10 s (12 atoms, 90 k-points) to 38 s (48 atoms, 6 k-points, cell with vacuum) on 4 vCPUs (AMD EPYC), summing to 2.0 min.", "r²SCAN single point with band energies, 3 runs (bands at 22 k-points, cell with vacuum): from 38 s (60 atoms, 12 k-points) to 60 s (72 atoms, 10 k-points) on 16 vCPUs (AMD EPYC), summing to 2.5 min.", "r²SCAN single point with band energies, 2 runs (12 atoms, 48 k-points, bands at 1 k-point): 5 to 7 s each on 4 vCPUs (AMD EPYC).", "HSE06 single point with band energies (12 atoms, 48 k-points, bands at 2 k-points): 14 s on 16 vCPUs (AMD EPYC).", "HSE06 single point, 3 runs (6 k-points, cell with vacuum): from 4.6 min (36 atoms) to 14 min (48 atoms) on 16 vCPUs (AMD EPYC), summing to 24 min.", "Together these used 13 vCPU-hours.", "These runs were for 3 cuts of its faces together."]}}